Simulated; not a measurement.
{"formula": "CuSc5S4", "space_group": "C2/m", "property": "electric field gradients and quadrupole couplings", "method": {"name": "r²SCAN", "program": "dft", "known_error": "In our tests on 74 crystals, 83 quadrupole couplings of various elements lay typically 10% from the measured ones, and within 25% four times in five, though small ones can be far off."}, "notes": ["The gradients are for atoms at rest. Vzz is the tensor's principal value of largest size. A coupling is the size of eQVzz/h, for the isotope's tabulated quadrupole moment Q (Stone, IAEA, INDC(NDS)-0833, 2021). A site's number counts its element's sites in the structure's order."], "structure": {"cell": {"a": 12.403, "b": 3.642, "c": 9.163, "beta": 120.2}, "sites": [["Cu", "2a", 0, 0, 0], ["Sc", "2c", 0, 0, 0.5], ["Sc", "4i", 0.1961, 0, 0.2944], ["Sc", "4i", 0.4, 0, 0.1016], ["S", "4i", 0.1987, 0, 0.7983], ["S", "4i", 0.3971, 0, 0.5934]], "relaxed_in": "r²SCAN", "starting_structure": "a calculated one from the Alexandria database"}, "values": {"sites": {"Cu": {"Vzz_1e21_V_per_m2": -2.42, "asymmetry": 0.28, "Vzz_axis": "at 81° to its shortest bond (to Sc)", "isotope": "63Cu", "quadrupole_coupling_size_MHz": 12.9, "highest_NQR_line_MHz": 6.53}, "Sc1": {"Vzz_1e21_V_per_m2": 0.26, "asymmetry": 0.68, "isotope": "45Sc", "quadrupole_coupling_size_MHz": 1.36, "highest_NQR_line_MHz": 0.277}, "Sc2": {"Vzz_1e21_V_per_m2": -1.92, "asymmetry": 0.27, "isotope": "45Sc", "quadrupole_coupling_size_MHz": 10.2, "highest_NQR_line_MHz": 2.18}, "Sc3": {"Vzz_1e21_V_per_m2": 1.95, "asymmetry": 0.23, "isotope": "45Sc", "quadrupole_coupling_size_MHz": 10.4, "highest_NQR_line_MHz": 2.22}, "S1": {"Vzz_1e21_V_per_m2": 0.24, "asymmetry": 0.22, "isotope": "33S", "quadrupole_coupling_size_MHz": 0.405, "highest_NQR_line_MHz": 0.204}, "S2": {"Vzz_1e21_V_per_m2": 0.4, "asymmetry": 0.45, "isotope": "33S", "quadrupole_coupling_size_MHz": 0.677, "highest_NQR_line_MHz": 0.35}}}, "ground_state": {"method": "r²SCAN", "program": "dft", "energy_above_hull_meV_per_atom": 37, "magnetic_order": "none"}, "notes_on_the_results": {"notes": ["By Löwdin's projections, Cu's d orbitals hold 9.66 electrons, and dxy + dx²−y² − (dxz + dyz)/2 − dz² is 0.00, with z along the axis of Vzz. These counts move charge from anions to cations, so they compare only between sites with like neighbours, and to about 0.03 electron. A positive imbalance makes Vzz more positive, but uneven p orbitals, which aren't counted, often outweigh it.", "At Sc1, Sc2, Sc3, S1 and S2, a coarser mesh of k-points may change the gradient by up to a quarter, or by 0.04 × 10²¹ V/m² where it is small."]}, "run_times": {"this_property": ["r²SCAN single point with electric field gradients, 2 runs (10 atoms): 18 s (1,080 k-points) and 55 s (2,400 k-points) on 16 vCPUs (AMD EPYC).", "r²SCAN single point (10 atoms, 525 k-points): 14 s on 16 vCPUs (AMD EPYC).", "Together these used 23 vCPU-minutes."]}}